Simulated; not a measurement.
{"formula": "Tl2TiBr2F4", "space_group": "I4/mmm", "property": "refractive index and optical absorption", "method": {"name": "r²SCAN by independent particles, moved to HSE06's gap, without excitons, local fields, phonons or spin–orbit coupling", "program": "dft", "known_error": "In our tests on 54 crystals with direct gaps over 1.2 eV, it missed the refractive index measured below the gap by 3% on average, while Abbe numbers were about a quarter too high, and absorption near the edge was often only half the measured."}, "notes": ["If p, d or f levels of Tl form a band edge, spin–orbit coupling mixes them, which can brighten a weak or forbidden transition, though not one that parity forbids, and can shrink the spread between polarisations.", "The onsets share the error of HSE06's gap. We have no test on such crystals, and in our tests on other compounds of early transition metals HSE06 was usually wider than the measured gap, mostly an edge of absorption, by 0.4 to 1.0 eV.", "In our tests on five halides of Tl or Pb, HSE06's gap with the coupling was 0.4 to 1.0 eV narrower than the measured one.", "Coordinates of k are in the reciprocal axes of the conventional cell.", "The remaining notes are on the crystal's structure and ground state.", "The gap of a halide in r²SCAN is typically 25 to 35% too narrow, by our tests."], "structure": {"cell": {"a": 6.704, "c": 8.919}, "sites": [["Tl", "4d", 0, 0.5, 0.25], ["Ti", "2a", 0, 0, 0], ["Br", "4e", 0, 0, 0.2881], ["F", "8h", 0.1949, 0.1949, 0]], "relaxed_in": "r²SCAN", "starting_structure": "a calculated one from the Alexandria database"}, "values": {"refractive_index_at_long_wavelengths": 1.95, "electronic_permittivity": 3.79, "refractive_index_at_589_nm": 2.01, "refractive_index_at_589_nm_by_polarisation": {"across c": 2.01, "along c": 2.02}, "birefringence_at_long_wavelengths": 0.006, "birefringence_at_589_nm": 0.01, "abbe_number": 19, "onset_of_direct_absorption_at_1_per_μm_eV": 3.5, "onset_above_band_gap_eV": 0.23, "onset_of_direct_absorption_at_10_per_μm_eV": 3.87, "direct_absorption_at_589_nm_per_μm": 0, "efficiency_of_an_ideal_solar_cell_0.5_μm_thick_by_direct_absorption_percent": 1.3}, "ground_state": {"method": "r²SCAN", "program": "dft", "energy_above_hull_meV_per_atom": 59, "magnetic_order": "none"}, "notes_on_the_results": {"notes": ["Every transition is moved up by 0.87 eV, which makes the least direct gap 3.35 eV, as in HSE06. The band gap in HSE06 is 3.27 eV, and without phonons nothing is absorbed between the two.", "The transition across r²SCAN's least direct gap, at the zone-boundary point k = (0.5, 0.5, 0), is forbidden or nearly so: its Kane energy 2|p|²/m is under 0.01 eV. The first transition at that point whose mean Kane energy is 1 eV or more lies 1.64 eV higher.", "Some polarisation reaches 1 per μm at 3.44 eV, and at 3.57 eV all of them do, a spread of 0.13 eV. By axis, it is first reached at 3.57 eV across c and 3.44 eV along c.", "Up to 10 eV, the mean ε₂, smoothed by 0.1 eV, has peaks of 0.86 at 3.9 eV, 1.6 at 4.7 eV and 8.5 at 6.8 eV."]}, "run_times": {"this_property": ["HSE06 single point with band energies (9 atoms, 75 k-points, bands at 4 k-points): 32 s on 16 vCPUs (Intel Xeon).", "r²SCAN single point with independent-particle optics (9 atoms, 5×5×5 k-mesh, 83 bands, k·p interpolation between the k-points): 34 s on 4 vCPUs (Intel Xeon).", "r²SCAN single point with independent-particle optics (9 atoms, 5×5×5 k-mesh, 1 k-point for the optics, 21 empty bands): 11 s on 4 vCPUs (Intel Xeon).", "Together these used 12 vCPU-minutes."]}}